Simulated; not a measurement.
{"material": "ZrO2 with Sr on 3.12% of the cation sites and compensating vacancies on 1.56% of the O sites, as a (001) film at -2% biaxial strain", "series": ["Fluorite oxides with 1 Sr on cation sites and 1 anion vacancy, in a cell of 32 formula units, as a (001) film at -2% strain: the host changes", "ZrO2 with 1 Sr on cation sites and 1 anion vacancy, in a cell of 32 formula units, as a (001) film: the strain changes", "ZrO2 with 1 X on cation sites and 1 anion vacancy, in a cell of 32 formula units, as a (001) film at -2% strain: the element X changes", "ZrO2 with n Sr on cation sites and n anion vacancies, in a cell of 32 formula units, as a (001) film at -2% strain: the number n changes"], "method": "Plane-wave PAW DFT in our DFT code, with static nuclei, in a neutral periodic cell of 32 formula units, Zr31SrO63. Structures were searched with the learned potential PET-MAD, which also proposed the steps, and relaxed on r²SCAN+rVV10's forces at the k-point (¼, ¼, ¼). Values in r²SCAN, PBEsol and LDA are each relaxed again in that functional, on its own lattice, and HSE06's are single points on the r²SCAN+rVV10 structures. Energies, gaps and charges are taken on four k-points that include Γ, after a search for lower electronic states, which also tries spin in the main method, and in the others if the gap is narrow. A gap is between the last filled and the first empty level there, a defect's included. The smooth cutoff is centred at 570 eV, or 510 eV in HSE06. The film is a bulk cell with no surfaces, whose plane is held at this strain from the same composition's stress-free polar phase (positive is tensile). It can stretch and shear out of that plane. The polar phase's long axis is a, its polar and spacer layers alternate along b, and its polar axis is c. Space groups are those of the pure oxides. Each phase was tested for a plateau by relaxing its atoms further, towards 0.001 eV/Å, and then its cell if they moved, and any fall of over 0.5 meV per formula unit was kept. The cations are in one fixed quasi-random arrangement. Coordinations are Hoppe's effective ones, with their weighted bond lengths. PET-MAD tried each compensating vacancy or guest anion on each site in turn, separately in each stress-free phase. The search for the tetragonal phase leans against forms in which Hf and Zr lose their eighth bond, and of two searches for a sevenfold phase, one that keeps it whole is preferred to one that half collapses. Each rival phase is clamped to the same plane, in the lowest of the orientations that fit it best. The polar phase has the film's named orientation, and is listed again in its own lowest one, which is the fair match for its rivals. Lattices are in the first one's axes. The orientations that are tried follow the pure phase's shape and symmetry, so with dopants or vacancies an untried one can lie lower. The other methods keep the main one's orientations, which needn't be their lowest, as the functionals differ in how far they favour a denser one. A phase that wasn't found may last in an orientation that fits less well. Two cells' levels are lined up by the mean electrostatic potential at their O atoms. There is no vibrational, surface or interface energy.", "known_errors": ["The checks against measurements give mean differences, for r²SCAN+rVV10 unless another method is named. Our marks were set beforehand. A value's is in brackets, and changes between compositions or stresses have to be within 50% of their size, with 80% going the right way.", "The polar phase's lattice constants, against measured ones of HfO2 with Ce, Y or Zr and of ZrO2: 0.6% off on 16 values (mark 1%). This met our marks.", "The HSE06 gap, against a film of Hf0.5Zr0.5O2: 6% too high on 1 value (mark 10%). This met our marks.", "The tetragonal phase's energy over the monoclinic's at 0 K, against the heats of that change in hot HfO2 and ZrO2: 28% too high on 2 values (mark 30%); the change is 98% off. This missed our marks.", "Whether the dopants with which one lab found a high remanent polarisation (Y, La, Sr, Ba, Nd, Sm and Er) favour polar over monoclinic HfO2, at 6.25%, more than those with a low one (Al, Ga, In, Mg, Co and Ni): 42 of 42 pairs go the right way. This met our marks. The order within either group wasn't tested.", "Which way HfO2's phases move with more Y, Sr, Ba, Mg or Ce, against experiment: 5 of 6 go the right way. This met our marks. The wrong one is Mg's.", "Other dopants weren't checked, nor the effects of vacancies or strain.", "VASP's r²SCAN+rVV10 differs by 6% on 23 energies (of 36 meV per formula unit on average).", "In undoped crystals, on 33 energies (of 47 meV per formula unit on average), the differences from the RPA are 6% for r²SCAN+rVV10, 33% for r²SCAN, 13% for PBEsol, 35% for LDA and 50% for HSE06.", "A doped cell's stress-free phases are searched twice, the second time harder. So a lower form may remain.", "Another quasi-random arrangement of the dopants changed 84 energies between phases by 24% on average, and 28 meV per formula unit at most."], "energy_over_the_polar_phase_meV_per_formula_unit": {"monoclinic (P2₁/c)": {"r²SCAN+rVV10": -12.8, "r²SCAN": -27.1, "PBEsol": -27.6, "LDA": -13.7, "HSE06": -35.1, "methods_agree_on_the_sign": "yes"}, "antipolar orthorhombic (Pbca)": {"r²SCAN+rVV10": -43.0, "r²SCAN": -38.8, "PBEsol": -39.3, "LDA": -42.5, "HSE06": -34.8, "methods_agree_on_the_sign": "yes"}, "tetragonal (P4₂/nmc)": {"r²SCAN+rVV10": 14.0, "r²SCAN": 18.1, "PBEsol": 12.0, "LDA": -5.8, "HSE06": 18.6, "methods_agree_on_the_sign": "no"}, "best-oriented polar": {"r²SCAN+rVV10": -23.6, "r²SCAN": -22.5, "PBEsol": -22.8, "LDA": -24.4, "HSE06": -21.0, "methods_agree_on_the_sign": "yes"}}, "lowest_of_these": {"r²SCAN+rVV10": "antipolar", "r²SCAN": "antipolar", "PBEsol": "antipolar", "LDA": "antipolar", "HSE06": "monoclinic or antipolar (within 2 meV)"}, "changes": {"from": "ZrO2 with Sr on 3.12% of the cation sites and compensating vacancies on 1.56% of the O sites, as a (001) film at 0% biaxial strain", "the monoclinic (P2₁/c) phase's energy over that of the polar phase in the film's named orientation, in meV per formula unit": {"r²SCAN+rVV10": 5.4, "r²SCAN": 4.2, "PBEsol": 6.9, "LDA": 8.7, "HSE06": 6.1, "methods_agree_on_the_sign": "yes"}, "the antipolar orthorhombic (Pbca) phase's energy over that of the polar phase in the film's named orientation, in meV per formula unit": {"r²SCAN+rVV10": -31.0, "r²SCAN": -30.0, "PBEsol": -29.8, "LDA": -31.4, "HSE06": -28.5, "methods_agree_on_the_sign": "yes"}, "the tetragonal (P4₂/nmc) phase's energy over that of the polar phase in the film's named orientation, in meV per formula unit": {"r²SCAN+rVV10": -11.5, "LDA": -20.7, "HSE06": -10.2, "methods_agree_on_the_sign": "yes", "note": "The other case's record lists a doubt on this."}, "the best-oriented polar phase's energy over that of the polar phase in the film's named orientation, in meV per formula unit": {"r²SCAN+rVV10": -23.6, "r²SCAN": -22.5, "PBEsol": -22.8, "LDA": -24.4, "HSE06": -21.0, "methods_agree_on_the_sign": "yes"}, "the polar phase's gap, in eV": {"r²SCAN+rVV10": 0.1, "r²SCAN": 0.09, "PBEsol": 0.06, "LDA": 0.08, "HSE06": 0.1, "methods_agree_on_the_sign": "yes"}, "the polar phase's last filled and first empty levels, in eV": {"HSE06": [0.02, 0.12]}}, "phases": {"polar orthorhombic (Pca2₁)": {"search": "PET-MAD relaxed 17 starts, of which 17 kept this phase, and r²SCAN+rVV10 refined 1.", "r²SCAN+rVV10": {"a_b_c_A": [5.176, 4.965, 5.176], "angles_deg": [90.0, 90.1, 90.0], "volume_per_cation_site_A3": 33.25, "by_element": {"Sr": {"coordination": 6.2, "bond_A": 2.429, "bader_charge_e": 1.59}, "Zr": {"coordination": 6.7, "bond_A": 2.128, "bader_charge_e": 2.68}, "O": {"coordination": 3.4, "bond_A": 2.128, "bader_charge_e": -1.34}}, "mean_anion_shifts_from_fluorite_A": {"tetragonal_along_a": 0.34, "polar_along_c": 0.299, "antipolar_along_c": 0.297}, "mean_stress_in_the_plane_GPa": -9.2, "rms_shift_from_the_pure_phase_A": 0.11}, "r²SCAN": {"a_b_c_A": [5.191, 4.976, 5.188], "angles_deg": [90.0, 90.1, 90.0]}, "PBEsol": {"a_b_c_A": [5.161, 4.954, 5.166], "angles_deg": [90.0, 90.1, 90.0]}, "LDA": {"a_b_c_A": [5.118, 4.921, 5.128], "angles_deg": [90.0, 90.1, 90.0]}, "gap_eV": {"r²SCAN+rVV10": 4.06, "r²SCAN": 4.09, "PBEsol": 3.58, "LDA": 3.57, "HSE06": 5.17}, "lowest_sites_found": [{"what": "anion vacancy", "bonded_sites": ["Sr", "Zr", "Zr"], "nearest_dopant_A": 2.0}]}, "monoclinic (P2₁/c)": {"search": "PET-MAD relaxed 18 starts, of which 18 kept this phase, and r²SCAN+rVV10 refined 2.", "r²SCAN+rVV10": {"a_b_c_A": [5.176, 4.965, 5.372], "angles_deg": [97.7, 90.0, 90.0], "volume_per_cation_site_A3": 34.2, "by_element": {"Sr": {"coordination": 5.5, "bond_A": 2.389, "bader_charge_e": 1.59}, "Zr": {"coordination": 6.5, "bond_A": 2.121, "bader_charge_e": 2.67}, "O": {"coordination": 3.3, "bond_A": 2.122, "bader_charge_e": -1.34}}, "mean_stress_in_the_plane_GPa": -9.2}, "r²SCAN": {"a_b_c_A": [5.191, 4.976, 5.407], "angles_deg": [97.8, 90.0, 90.0]}, "PBEsol": {"a_b_c_A": [5.161, 4.954, 5.381], "angles_deg": [98.0, 90.0, 90.0]}, "LDA": {"a_b_c_A": [5.118, 4.921, 5.33], "angles_deg": [98.0, 90.0, 90.0]}, "gap_eV": {"r²SCAN+rVV10": 4.21, "r²SCAN": 4.24, "PBEsol": 3.69, "LDA": 3.67, "HSE06": 5.29}, "last_filled_and_first_empty_levels'_shifts_from_the_polar_phase_eV": {"HSE06": [-0.08, 0.04]}, "lowest_sites_found": [{"what": "anion vacancy", "bonded_sites": ["Sr", "Zr", "Zr"], "nearest_dopant_A": 2.0}]}, "antipolar orthorhombic (Pbca)": {"search": "PET-MAD relaxed 18 starts, of which 18 kept this phase, and r²SCAN+rVV10 refined 1.", "r²SCAN+rVV10": {"a_b_c_A": [5.176, 4.965, 5.283], "angles_deg": [89.8, 89.9, 90.0], "volume_per_cation_site_A3": 33.94, "by_element": {"Sr": {"bond_A": 2.456, "bader_charge_e": 1.6}, "Zr": {"coordination": 6.7, "bond_A": 2.145, "bader_charge_e": 2.68}, "O": {"coordination": 3.4, "bond_A": 2.145, "bader_charge_e": -1.35}}, "mean_stress_in_the_plane_GPa": 0.0}, "r²SCAN": {"a_b_c_A": [5.191, 4.976, 5.295], "angles_deg": [89.8, 90.0, 90.0]}, "PBEsol": {"a_b_c_A": [5.161, 4.954, 5.27], "angles_deg": [89.8, 89.9, 90.0]}, "LDA": {"a_b_c_A": [5.118, 4.921, 5.231], "angles_deg": [89.8, 89.9, 90.0]}, "gap_eV": {"r²SCAN+rVV10": 4.25, "r²SCAN": 4.24, "PBEsol": 3.71, "LDA": 3.73, "HSE06": 5.37}, "last_filled_and_first_empty_levels'_shifts_from_the_polar_phase_eV": {"HSE06": [-0.13, 0.07]}, "lowest_sites_found": [{"what": "anion vacancy", "bonded_sites": ["Sr", "Zr", "Zr"], "nearest_dopant_A": 2.0}]}, "tetragonal (P4₂/nmc)": {"search": "PET-MAD relaxed 18 starts, of which 18 kept this phase, and r²SCAN+rVV10 refined 2.", "r²SCAN+rVV10": {"a_b_c_A": [5.176, 4.965, 5.224], "angles_deg": [90.3, 89.8, 90.0], "volume_per_cation_site_A3": 33.56, "by_element": {"Sr": {"coordination": 6.8, "bond_A": 2.432, "bader_charge_e": 1.59}, "Zr": {"coordination": 6.5, "bond_A": 2.144, "bader_charge_e": 2.69}, "O": {"coordination": 3.3, "bond_A": 2.147, "bader_charge_e": -1.35}}, "mean_stress_in_the_plane_GPa": -3.3, "rms_shift_from_the_pure_phase_A": 0.15, "share_of_Hf_and_Zr_with_eight_bonds_of_those_that_vacancies_allow": 0.96}, "r²SCAN": {"a_b_c_A": [5.191, 4.976, 5.248], "angles_deg": [90.3, 89.8, 90.0]}, "PBEsol": {"a_b_c_A": [5.161, 4.954, 5.202], "angles_deg": [90.2, 89.8, 90.0]}, "LDA": {"a_b_c_A": [5.118, 4.921, 5.135], "angles_deg": [90.2, 89.8, 90.0]}, "gap_eV": {"r²SCAN+rVV10": 4.33, "r²SCAN": 4.36, "PBEsol": 3.83, "LDA": 3.77, "HSE06": 5.46}, "last_filled_and_first_empty_levels'_shifts_from_the_polar_phase_eV": {"HSE06": [-0.01, 0.28]}, "lowest_sites_found": [{"what": "anion vacancy", "bonded_sites": ["Sr", "Zr", "Zr", "Zr"], "nearest_dopant_A": 2.1}]}, "best-oriented polar": {"search": "PET-MAD relaxed 18 starts, of which 18 kept this phase, and r²SCAN+rVV10 refined 1.", "r²SCAN+rVV10": {"a_b_c_A": [5.176, 4.965, 5.302], "volume_per_cation_site_A3": 34.06, "by_element": {"Sr": {"coordination": 6.2, "bond_A": 2.443, "bader_charge_e": 1.59}, "Zr": {"coordination": 6.6, "bond_A": 2.141, "bader_charge_e": 2.68}, "O": {"coordination": 3.3, "bond_A": 2.142, "bader_charge_e": -1.34}}, "mean_stress_in_the_plane_GPa": -1.0}, "r²SCAN": {"a_b_c_A": [5.191, 4.976, 5.317]}, "PBEsol": {"a_b_c_A": [5.161, 4.954, 5.289], "angles_deg": [89.9, 90.1, 90.0]}, "LDA": {"a_b_c_A": [5.118, 4.921, 5.245], "angles_deg": [89.9, 90.1, 90.0]}, "gap_eV": {"r²SCAN+rVV10": 4.03, "r²SCAN": 4.06, "PBEsol": 3.57, "LDA": 3.55, "HSE06": 5.14}, "last_filled_and_first_empty_levels'_shifts_from_the_polar_phase_eV": {"HSE06": [-0.04, -0.07]}}, "non-polar orthorhombic (Pbcn)": {"not_found": "It wasn't found without stress, so it wasn't tried as a film."}}, "r²SCAN+rVV10_structure_of_the_polar_phase": {"cell_A": [[10.352, 0.0, 0.0], [0.0, 9.929, 0.0], [-0.021, 0.001, 10.351]], "fractional_positions": {"Sr": "0.9994 0.9839 0.0007", "Zr": "0.0187 0.0109 0.4971; 0.9869 0.2404 0.2463; 0.9864 0.2410 0.7492; 0.0156 0.5169 0.0013; 0.0183 0.5064 0.4974; 0.9845 0.7396 0.2575; 0.9898 0.7344 0.7319; 0.2343 0.0129 0.2518; 0.2344 0.0117 0.7508; 0.2607 0.2375 0.9985; 0.2670 0.2407 0.4996; 0.2346 0.5115 0.2486; 0.2354 0.5085 0.7520; 0.2705 0.7437 0.9992; 0.2708 0.7430 0.5010; 0.5181 0.0128 0.9994; 0.5185 0.0123 0.4993; 0.4831 0.2418 0.2490; 0.4845 0.2406 0.7495; 0.5106 0.5055 0.0010; 0.5171 0.5093 0.5021; 0.4828 0.7424 0.2524; 0.4861 0.7421 0.7501; 0.7365 0.0154 0.2466; 0.7373 0.0138 0.7459; 0.7675 0.2436 0.9990; 0.7690 0.2414 0.4986; 0.7343 0.5069 0.2537; 0.7364 0.5090 0.7550; 0.7471 0.7373 0.0123; 0.7639 0.7426 0.5031", "O": "0.1333 0.1484 0.1286; 0.1214 0.1508 0.3760; 0.1315 0.1468 0.6223; 0.1257 0.1575 0.8686; 0.0651 0.4180 0.1807; 0.1867 0.4124 0.4308; 0.0674 0.4144 0.6802; 0.1857 0.4189 0.9369; 0.1294 0.6572 0.1245; 0.1217 0.6470 0.3763; 0.1349 0.6459 0.6220; 0.1145 0.6529 0.8730; 0.0664 0.9146 0.2223; 0.1930 0.9187 0.4483; 0.0610 0.9159 0.6935; 0.1978 0.9066 0.9248; 0.3831 0.1040 0.1229; 0.3715 0.1048 0.3752; 0.3835 0.1051 0.6246; 0.3715 0.1025 0.8746; 0.3154 0.3399 0.1840; 0.4371 0.3386 0.4343; 0.3166 0.3400 0.6823; 0.4332 0.3376 0.9310; 0.3812 0.6041 0.1272; 0.3702 0.6043 0.3760; 0.3837 0.6041 0.6264; 0.3678 0.6059 0.8756; 0.3187 0.8418 0.1822; 0.4385 0.8403 0.4312; 0.3182 0.8385 0.6835; 0.4484 0.8367 0.9353; 0.6295 0.1494 0.1236; 0.6212 0.1475 0.3729; 0.6323 0.1496 0.6231; 0.6178 0.1460 0.8745; 0.5653 0.4110 0.1826; 0.6853 0.4121 0.4328; 0.5684 0.4140 0.6868; 0.6854 0.4174 0.9352; 0.6263 0.6428 0.1320; 0.6182 0.6480 0.3792; 0.6347 0.6462 0.6302; 0.6145 0.6442 0.8791; 0.5752 0.9065 0.1752; 0.6883 0.9129 0.4291; 0.5685 0.9124 0.6803; 0.7091 0.9158 0.9316; 0.8730 0.1166 0.1301; 0.8725 0.1030 0.3746; 0.8831 0.1049 0.6215; 0.8622 0.1206 0.8659; 0.8187 0.3463 0.1790; 0.9353 0.3398 0.4279; 0.8160 0.3426 0.6769; 0.9292 0.3571 0.9213; 0.8766 0.6073 0.1259; 0.8677 0.6057 0.3769; 0.8819 0.5995 0.6247; 0.8710 0.6448 0.8803; 0.8287 0.8488 0.1673; 0.9386 0.8321 0.4464; 0.8186 0.8395 0.6855"}}, "run_times": ["one phase's search with PET-MAD, and its r²SCAN+rVV10 relaxations in our DFT code, 5 runs (95 atoms): 446 to 1,224 s each on 4 vCPUs (AMD EPYC).", "one phase's search with PET-MAD, and its r²SCAN+rVV10 relaxations in our DFT code, 5 runs (95 atoms): 501 to 1,736 s each on 8 vCPUs (AMD EPYC, Intel Xeon).", "tighter r²SCAN+rVV10 relaxations of the phases in our DFT code, 6 runs (95 atoms): 40 to 136 s each on 8 vCPUs (AMD EPYC, Intel Xeon).", "one phase's r²SCAN+rVV10 relaxations in our DFT code as a clamped film, with starts and steps from PET-MAD, 5 runs (95 atoms): 203 to 347 s each on 8 vCPUs (Intel Xeon).", "r²SCAN+rVV10 single points in our DFT code, with a search for lower electronic states and Bader charges (95 atoms): 5,330 s on 8 vCPUs (Intel Xeon).", "the phases, bands and saddle relaxed again in r²SCAN, in our DFT code, with steps from PET-MAD (95 atoms): 3,801 s on 8 vCPUs (Intel Xeon).", "tighter r²SCAN relaxations of the phases in our DFT code (95 atoms): 430 s on 8 vCPUs (AMD EPYC).", "r²SCAN single points in our DFT code, with a search for lower electronic states (95 atoms): 1,005 s on 8 vCPUs (Intel Xeon).", "the phases, bands and saddle relaxed again in PBEsol, in our DFT code, with steps from PET-MAD (95 atoms): 3,752 s on 8 vCPUs (Intel Xeon).", "tighter PBEsol relaxations of the phases in our DFT code (95 atoms): 538 s on 8 vCPUs (Intel Xeon).", "PBEsol single points in our DFT code, with a search for lower electronic states (95 atoms): 425 s on 8 vCPUs (Intel Xeon).", "the phases, bands and saddle relaxed again in LDA, in our DFT code, with steps from PET-MAD (95 atoms): 3,089 s on 8 vCPUs (Intel Xeon).", "tighter LDA relaxations of the phases in our DFT code (95 atoms): 132 s on 8 vCPUs (AMD EPYC).", "LDA single points in our DFT code, with a search for lower electronic states (95 atoms): 205 s on 8 vCPUs (Intel Xeon).", "HSE06 single points in our DFT code, with a search for lower electronic states (95 atoms): 1,858 s on 16 vCPUs (Intel Xeon)."]}